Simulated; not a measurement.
{"formula": "Bi2TiO5", "space_group": "C2/c", "property": "orbital make-up of the electronic states", "method": {"name": "r²SCAN, with Löwdin's projections of the states", "program": "our DFT code", "known_error": "In our tests on 61 crystals, our DFT code and VASP agreed within 0.05 eV on a centre and 1 point on a share nine times in ten, but another choice of orbitals often changes a share by 10 to 60% of itself, and typically moves a centre by 0.1 eV, or by 0.3 for an early metal's d and 0.7 for a metal's p."}, "notes": ["Our DFT code projects the states on free atoms' orbitals, made orthogonal by Löwdin's method, and our own script averages over energy, so counts and shares are approximate.", "A shell's centre is the mean energy of the middle 80% of its filled states, over all its element's atoms, and its marks are the means around their 10% and 90% points. Its count includes its share of the bonds, so a formally empty shell has one too.", "What a shell has below the lowest energy that is counted, as in the 2s bands of N, O and F, is left out, so its count can be short.", "Energies are from the valence-band top, and states are counted down to −12 eV, or −17 for Bi 6s. A shell may have gaps between its marks, so its centre is a mean and needn't be a level. Weight in a distant band can pull a mark far out, and the centre too.", "The shares of the highest filled and the lowest empty state are means over any states that are degenerate with them. Those within 0.3 eV can differ, since a flatter band nearby can outweigh that state.", "The rest of the states lies in shells that aren't named, such as most elements' outer s, or in no orbital, as between the atoms. Most metals' empty p shells aren't projected on, so their neighbours' counts and shares take in part of that weight.", "These states are calculated without spin–orbit coupling, which would split Bi 6p.", "The remaining notes are on the crystal's structure and ground state.", "With spin–orbit coupling a gap in r²SCAN is usually too narrow, so it needn't be nearer the real one than the gap without."], "caution": "The crystal's structure or ground state is in some doubt; see the notes after the results.", "structure": {"cell": {"a": 15.496, "b": 7.075, "c": 11.211, "beta": 122.57}, "sites": [["Bi", "8f", 0.0436, 0.2432, 0.4905], ["Bi", "8f", 0.1399, 0.1186, 0.845], ["Ti", "8f", 0.1855, 0.4034, 0.3132], ["O", "8f", 0.0255, 0.0943, 0.9123], ["O", "8f", 0.0891, 0.5156, 0.1498], ["O", "8f", 0.1258, 0.188, 0.3228], ["O", "8f", 0.1924, 0.1357, 0.6713], ["O", "8f", 0.2101, 0.4428, 0.9583]], "relaxed_in": "r²SCAN", "starting_structure": "a calculated one from the Alexandria database"}, "values": {"filled_shells": {"Bi 6s": {"electrons_per_atom": 1.8, "centre_eV": -8.03, "lower_mark_eV": -9.8, "upper_mark_eV": -0.7}, "Bi 6p": {"electrons_per_atom": 1.3, "centre_eV": -3.74, "lower_mark_eV": -4.7, "upper_mark_eV": -1.7}, "Ti 3d": {"electrons_per_atom": 2.1, "centre_eV": -3.04, "lower_mark_eV": -4.5, "upper_mark_eV": -1.4}, "O 2p": {"electrons_per_atom": 5.0, "centre_eV": -2.52, "lower_mark_eV": -4.7, "upper_mark_eV": -0.9}}, "shares_within_0.3_eV_of_the_valence_band_top_percent": {"O 2p": 74, "Bi 6s": 18, "Bi 6p": 4, "Ti 3d": 2, "the rest": 2}, "shares_within_0.3_eV_of_the_conduction_band_bottom_percent": {"Bi 6p": 56, "Ti 3d": 18, "O 2p": 9, "Bi 6s": 1, "the rest": 17}, "shares_of_the_highest_filled_state_percent": {"O 2p": 74, "Bi 6s": 18, "Bi 6p": 5, "Ti 3d": 1, "the rest": 2}, "shares_of_the_lowest_empty_state_percent": {"Bi 6p": 58, "Ti 3d": 14, "O 2p": 8, "Bi 6s": 1, "the rest": 19}}, "ground_state": {"method": "r²SCAN", "program": "our DFT code", "energy_above_hull_meV_per_atom": 62, "magnetic_order": "none"}, "notes_on_the_results": {"notes": ["The remaining notes are on the crystal's structure and ground state.", "Another structure of this formula, one from the Materials Project in space group Cmc2_1, lies 49 meV per atom below the crystal.", "The ground state's band edges weren't searched for again with spin–orbit coupling, so its gap with that may be too wide.", "Without spin–orbit coupling, a wide gap in r²SCAN of an oxide of Bi is typically within about 10% of the measured edge of absorption."]}, "run_times": {"this_property": ["Our DFT code, r²SCAN single point with density of states (32 atoms, 5×5×5 k-mesh, 10×10×10 k-mesh for the density of states): 3.7 min on 16 vCPUs (AMD EPYC)."]}}